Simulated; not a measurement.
{"material": "amorphous SiO₂/largely crystalline HfO₂ with an oxide layer of U, at 10.9×10¹⁴ cations/cm²", "family": "thinner and thicker dipole layers between amorphous silica and largely crystalline hafnia", "design": {"dopant": "U", "codopant": null, "share": 50, "cations": 12}, "added_cations_1e14_per_cm2": {"U": 10.88}, "method": "Learned potentials made this structure. NEP89 quenched the two films, and PET-MAD relaxed them, and then, with every mass set to 25 u, melted the middle of the stack at 5000 K, held it at 3200 K for 4.5 ps, cooled it to 1400 K in 9 ps and then to 100 K, and relaxed it. r²SCAN at 500 eV (PAW, Γ point, dipole correction) then relaxed it for up to 12 steps, towards 0.12 eV/Å. Atoms tagged 0 stayed where the potentials put them, and those tagged 2 moved as one body. The undoped stacks' and crystalline oxides' values were calculated beforehand in the DFT code, with the same PAW files. A threshold shift is the vacuum step of a blank, which is the same stack with a layer of HfO₂, less this stack's. The blank's layer has as many cations as this one. What HSE06 adds to the blank is taken from a blank with eight. No cell was tested for whether bonds still join the silica to the hafnia.", "check_against_measurements": "At this dose the method failed its check. With La, Al and Y, mean shifts from the blank were 0.37 V off, where predicting no shift gives 0.29, though the three came out in the measured order. From the stack with no layer, which wasn't the check's zero, they were 0.20 V off. The measured values were interpolated or scaled from other doses, and the other elements and quantities are unchecked at this one. No measured shift was compared for U.", "limits": "There is no silicon channel, gate metal or fixed charge, and the layer was put at the interface by hand. The potentials have no explicit long-range electrostatics. PET-MAD's energies favour large dipoles more than r²SCAN's do, so it probably exaggerates differences between layers. The slab's free faces can set its gap. The melt's height is fixed by an assumed volume for each oxide, which the added thickness mostly repeats.", "note": "This is one small glass. Its step scatters from glass to glass by 0.6 to 1.2 V, depending on the layer, so only the mean of many is a prediction. A state's shares are as the DFT code divides it among the atoms, and another division would give other shares.", "zero_of_the_shifts": "The blank only adds HfO₂ to HfO₂, which should shift nothing, yet its vacuum step lies 0.41 ± 0.05 V from that of the stack with no layer, for an unknown cause. So the zero of these shifts is unsure by about that much, and those from the blank were mostly more negative than the measured ones. This layer's mean shift is negative from the blank and positive from the stack with no layer, so the calculation doesn't show which way it moves a threshold.", "threshold_shift_of_all_cells_V": {"mean": -0.301, "standard_error": 0.068, "cells": 117, "mean_from_the_stack_with_no_layer": 0.096}, "r2SCAN": {"vacuum_step_hafnia_less_silica_eV": -1.39, "slab_gap_eV": 1.305, "highest_filled_state_shares": {"O": 0.83, "Si": 0.01, "Hf": 0.01, "U": 0.15}, "lowest_empty_state_shares": {"O": 0.1, "Si": 0.0, "Hf": 0.0, "U": 0.9}, "threshold_shift_V": 0.645, "largest_force_left_eV_per_angstrom": 0.513, "dopants": {"U": {"effective_coordination_number": 4.22, "oxygen_bond_angstrom": 1.992, "share_of_its_oxygens_on_Si": 0.22, "share_of_its_oxygens_on_Hf": 0.47}}, "Si_O_Si_bridges": 41, "oxygens_on_one_Si": 14, "O_O_bonds": 0}, "structure_from_the_learned_potentials": {"cell_angstrom": [10.5, 10.5, 32.0], "elements": "O O O Si O Si O Si O O O Si Si O Si O Si O O Si O O O Si Si O O O Si Si O Si O Si O Si O Si O Si O O Si O Si O O O O Si O O O O O O O O O O Si O Si O Si O O O O O Si O Hf Hf O Hf O O O O O O Hf O Hf Hf O Hf O Hf O O O O O Hf Hf Hf O O Hf O Hf O O O O Hf Hf O O O Hf O O O Hf O O Hf O O O Hf O O O O O O Hf O Hf O O O Hf O O Hf O O Hf O O U O U U O O O O O U O U O O O O O O U O U O O O O U O O O O O U O O O O U O O U O O O O O U O", "tags": "111010011010001111101001000000111001010101100100101101010011110010001110222112122122121111221112111212121121212122121122212221212111212212121221111111111111111111111111111111111111111111111111", "positions_angstrom": [[10.211, 5.09, 15.312], [9.414, 1.16, 16.646], [4.581, 0.411, 9.697], [3.048, 6.274, 8.346], [5.053, 3.93, 10.26], [3.704, 4.766, 5.881], [3.866, 1.414, 7.392], [4.524, 0.552, 11.304], [8.439, 4.641, 21.045], [5.513, 8.206, 5.267], [2.505, 3.201, 9.645], [8.765, 9.824, 6.199], [5.03, 0.634, 8.208], [2.208, 0.648, 5.443], [0.687, 9.203, 11.607], [2.964, 1.044, 11.456], [5.663, 7.397, 8.86], [5.92, 0.039, 14.558], [7.824, 4.363, 9.677], [8.962, 6.721, 6.39], [6.968, 7.7, 12.079], [8.94, 5.704, 7.67], [10.147, 10.12, 5.355], [6.882, 6.36, 12.983], [7.987, 1.631, 8.186], [7.657, 6.452, 5.42], [0.04, 3.918, 8.827], [5.44, 9.821, 7.317], [5.764, 9.775, 5.71], [8.961, 4.293, 8.467], [5.05, 9.564, 11.784], [6.456, 8.961, 11.223], [1.51, 5.919, 21.119], [3.611, 1.467, 5.791], [2.461, 5.691, 5.278], [3.444, 4.261, 10.434], [8.666, 0.412, 7.389], [6.444, 4.801, 10.445], [1.766, 6.825, 7.525], [0.674, 10.182, 8.968], [6.324, 6.992, 7.464], [8.985, 2.961, 14.176], [8.627, 0.781, 18.018], [6.371, 1.542, 8.259], [6.106, 6.777, 5.858], [6.781, 5.044, 12.025], [8.414, 3.063, 7.537], [5.112, 5.533, 5.455], [1.476, 9.386, 10.158], [1.471, 6.856, 5.916], [6.288, 8.658, 9.629], [9.641, 9.697, 9.353], [4.819, 0.511, 5.115], [7.209, 7.131, 19.002], [8.879, 8.308, 6.795], [0.355, 1.073, 14.435], [3.632, 4.993, 7.502], [3.628, 3.132, 5.469], [0.033, 7.78, 11.894], [10.117, 0.036, 11.645], [8.927, 0.115, 10.502], [6.172, 6.273, 21.314], [1.202, 9.896, 5.861], [1.726, 8.403, 5.382], [2.933, 4.252, 13.625], [1.096, 9.805, 7.466], [4.09, 7.516, 8.545], [7.354, 10.024, 5.382], [8.543, 1.506, 9.739], [0.802, 1.304, 9.008], [0.93, 2.773, 9.712], [10.402, 6.494, 5.649], [4.122, 9.621, 26.451], [9.378, 9.616, 26.463], [5.268, 0.868, 26.885], [4.72, 4.372, 20.291], [1.287, 1.157, 19.322], [0.342, 2.616, 25.067], [1.747, 7.945, 23.296], [5.594, 6.12, 25.066], [5.264, 4.37, 26.88], [7.062, 7.9, 23.285], [4.118, 6.117, 26.451], [8.124, 2.616, 24.88], [0.23, 4.387, 21.626], [1.46, 0.868, 25.349], [10.436, 7.256, 19.332], [1.608, 3.115, 18.908], [9.746, 0.153, 22.987], [8.819, 8.225, 19.529], [0.345, 9.617, 25.068], [8.12, 6.119, 24.88], [9.26, 1.554, 19.293], [3.974, 4.616, 22.228], [9.417, 4.615, 23.184], [1.454, 7.866, 25.345], [8.109, 2.852, 22.757], [8.291, 3.344, 19.518], [8.877, 7.477, 21.629], [2.828, 0.872, 26.824], [7.877, 5.95, 22.632], [0.022, 7.862, 26.878], [3.084, 9.547, 22.677], [5.264, 7.868, 26.882], [4.614, 1.646, 16.581], [1.757, 0.997, 23.071], [8.082, 0.868, 26.842], [6.024, 2.915, 17.236], [4.119, 2.617, 26.453], [10.382, 3.892, 19.636], [2.867, 6.114, 24.862], [4.065, 6.282, 19.727], [1.456, 4.366, 25.346], [2.873, 9.628, 24.864], [9.221, 9.272, 15.087], [5.6, 9.621, 25.072], [3.132, 2.671, 22.691], [7.248, 2.224, 21.026], [2.825, 4.369, 26.82], [9.376, 2.613, 26.463], [0.339, 6.115, 25.063], [9.894, 2.414, 21.853], [8.079, 7.868, 26.837], [6.71, 4.368, 25.362], [0.021, 4.365, 26.881], [4.469, 9.784, 21.13], [2.872, 2.615, 24.862], [2.805, 5.736, 14.296], [2.825, 7.87, 26.814], [9.018, 7.056, 16.982], [5.664, 0.843, 21.59], [7.062, 0.864, 23.169], [9.374, 6.114, 26.462], [1.468, 5.259, 18.203], [8.078, 4.367, 26.836], [8.128, 9.625, 24.881], [2.73, 6.207, 22.695], [0.026, 0.865, 26.884], [6.293, 3.928, 19.111], [6.714, 0.869, 25.366], [4.041, 7.678, 22.229], [5.598, 2.618, 25.073], [6.709, 7.869, 25.363], [6.964, 9.451, 21.021], [1.592, 3.385, 13.92], [0.509, 0.801, 21.148], [3.51, 3.666, 18.917], [10.116, 3.036, 15.542], [1.903, 6.933, 18.791], [1.8, 2.903, 21.113], [6.13, 7.469, 16.135], [5.365, 1.626, 12.149], [2.916, 5.697, 9.852], [3.473, 6.573, 16.998], [4.398, 6.696, 15.42], [0.993, 8.291, 17.093], [5.428, 7.832, 20.335], [5.961, 6.212, 9.879], [5.387, 6.51, 13.73], [0.688, 7.614, 14.589], [3.869, 0.758, 18.917], [4.278, 0.868, 23.072], [1.65, 4.323, 23.253], [3.77, 10.201, 17.502], [8.785, 9.677, 18.108], [8.386, 9.381, 22.602], [1.739, 0.198, 16.655], [6.782, 4.295, 23.249], [1.619, 9.702, 12.829], [3.173, 1.053, 14.058], [1.541, 1.343, 12.858], [4.28, 3.583, 14.278], [4.565, 2.461, 21.154], [6.67, 2.702, 15.39], [3.845, 9.064, 16.053], [9.486, 9.788, 20.748], [5.188, 1.686, 14.35], [9.923, 5.138, 12.368], [3.118, 4.301, 12.02], [0.927, 3.01, 16.923], [2.67, 8.59, 19.08], [0.223, 9.701, 15.962], [7.613, 10.08, 11.238], [5.892, 5.017, 16.514], [10.361, 6.354, 13.578], [8.269, 4.075, 17.459], [5.224, 8.884, 18.733], [1.685, 9.739, 21.217], [0.605, 2.546, 11.296], [7.994, 6.303, 14.142], [7.562, 6.038, 16.784], [7.133, 1.466, 18.034]]}, "structure_after_r2SCAN": {"cell_angstrom": [10.5, 10.5, 32.0], "elements": "O O O Si O Si O Si O O O Si Si O Si O Si O O Si O O O Si Si O O O Si Si O Si O Si O Si O Si O Si O O Si O Si O O O O Si O O O O O O O O O O Si O Si O Si O O O O O Si O Hf Hf O Hf O O O O O O Hf O Hf Hf O Hf O Hf O O O O O Hf Hf Hf O O Hf O Hf O O O O Hf Hf O O O Hf O O O Hf O O Hf O O O Hf O O O O O O Hf O Hf O O O Hf O O Hf O O Hf O O U O U U O O O O O U O U O O O O O O U O U O O O O U O O O O O U O O O O U O O U O O O O O U O", "tags": "111010011010001111101001000000111001010101100100101101010011110010001110222112122122121111221112111212121121212122121122212221212111212212121221111111111111111111111111111111111111111111111111", "positions_angstrom": [[10.205, 5.329, 15.237], [9.068, 1.521, 16.492], [4.573, 0.419, 9.7], [3.048, 6.274, 8.346], [5.049, 3.946, 10.24], [3.704, 4.766, 5.881], [3.866, 1.414, 7.392], [4.49, 0.595, 11.302], [8.232, 5.093, 20.65], [5.513, 8.206, 5.267], [2.522, 3.184, 9.566], [8.765, 9.824, 6.199], [5.03, 0.634, 8.208], [2.208, 0.648, 5.443], [0.721, 9.26, 11.553], [2.912, 1.044, 11.433], [5.665, 7.408, 8.858], [5.799, 0.536, 14.607], [7.826, 4.369, 9.682], [8.962, 6.721, 6.39], [6.95, 7.734, 12.089], [8.94, 5.704, 7.67], [10.147, 10.12, 5.355], [6.754, 6.394, 12.972], [7.987, 1.631, 8.186], [7.657, 6.452, 5.42], [0.04, 3.918, 8.827], [5.44, 9.821, 7.317], [5.764, 9.775, 5.71], [8.961, 4.293, 8.467], [5.059, 9.632, 11.816], [6.442, 9.001, 11.227], [1.211, 6.226, 20.826], [3.611, 1.467, 5.791], [2.461, 5.691, 5.278], [3.437, 4.241, 10.384], [8.666, 0.412, 7.389], [6.444, 4.813, 10.434], [1.766, 6.825, 7.525], [0.667, 10.206, 8.944], [6.324, 6.992, 7.464], [8.753, 3.261, 14.129], [8.213, 1.14, 17.819], [6.371, 1.542, 8.259], [6.106, 6.777, 5.858], [6.754, 5.066, 12.027], [8.414, 3.063, 7.537], [5.112, 5.533, 5.455], [1.514, 9.452, 10.122], [1.471, 6.856, 5.916], [6.266, 8.679, 9.64], [9.646, 9.704, 9.354], [4.819, 0.511, 5.115], [6.81, 7.386, 18.761], [8.879, 8.308, 6.795], [0.153, 1.201, 14.32], [3.632, 4.993, 7.502], [3.628, 3.132, 5.469], [0.031, 7.842, 11.747], [10.134, 0.086, 11.613], [8.923, 0.129, 10.486], [5.762, 6.46, 20.993], [1.202, 9.896, 5.861], [1.726, 8.403, 5.382], [2.62, 4.473, 13.484], [1.096, 9.805, 7.466], [4.09, 7.516, 8.545], [7.354, 10.024, 5.382], [8.538, 1.517, 9.737], [0.776, 1.324, 8.958], [0.945, 2.784, 9.647], [10.402, 6.494, 5.649], [3.708, 9.94, 26.153], [8.965, 9.935, 26.165], [4.855, 1.187, 26.587], [4.512, 4.821, 20.165], [1.026, 1.507, 19.035], [-0.071, 2.935, 24.768], [1.365, 8.292, 22.982], [5.18, 6.439, 24.768], [4.851, 4.69, 26.582], [6.668, 8.219, 22.953], [3.704, 6.436, 26.152], [7.711, 2.935, 24.582], [-0.12, 4.739, 21.274], [1.046, 1.187, 25.05], [10.188, 7.584, 19.224], [1.509, 3.475, 18.635], [9.287, 0.573, 22.651], [8.488, 8.45, 19.183], [-0.068, 9.937, 24.77], [7.706, 6.439, 24.581], [8.939, 1.793, 19.124], [3.627, 4.976, 22.041], [9.035, 4.924, 22.859], [1.041, 8.186, 25.046], [7.808, 3.129, 22.525], [8.044, 3.668, 19.263], [8.459, 7.789, 21.289], [2.415, 1.192, 26.525], [7.499, 6.249, 22.29], [-0.392, 8.181, 26.58], [2.621, 9.939, 22.386], [4.85, 8.187, 26.583], [4.212, 1.902, 16.39], [1.366, 1.278, 22.728], [7.669, 1.187, 26.543], [5.316, 3.329, 17.332], [3.705, 2.936, 26.155], [10.158, 4.094, 19.31], [2.454, 6.433, 24.563], [3.722, 6.621, 19.434], [1.042, 4.685, 25.048], [2.46, 9.948, 24.565], [8.708, 9.593, 15.042], [5.186, 9.94, 24.773], [2.785, 3.039, 22.412], [6.936, 2.558, 20.802], [2.411, 4.688, 26.521], [8.963, 2.933, 26.164], [-0.074, 6.434, 24.764], [9.567, 2.787, 21.53], [7.666, 8.188, 26.538], [6.296, 4.688, 25.064], [-0.392, 4.684, 26.582], [4.034, 10.142, 20.845], [2.458, 2.935, 24.564], [2.28, 6.032, 13.834], [2.412, 8.189, 26.515], [8.648, 7.489, 17.053], [5.293, 1.212, 21.308], [6.645, 1.166, 22.897], [8.96, 6.433, 26.164], [1.26, 5.499, 18.032], [7.665, 4.686, 26.538], [7.715, 9.945, 24.582], [2.333, 6.527, 22.438], [-0.388, 1.184, 26.585], [6.073, 4.34, 19.008], [6.3, 1.188, 25.067], [3.667, 8.007, 21.924], [5.185, 2.937, 24.774], [6.295, 8.188, 25.065], [6.499, 9.857, 20.759], [1.374, 3.485, 13.807], [0.125, 1.156, 20.769], [3.559, 3.91, 18.476], [10.022, 3.264, 15.364], [1.584, 7.28, 18.5], [1.551, 3.256, 20.786], [5.787, 7.67, 15.843], [5.275, 1.733, 12.124], [2.902, 5.692, 9.853], [3.018, 6.692, 16.581], [4.091, 6.715, 15.13], [0.656, 8.333, 16.934], [4.966, 8.232, 20.151], [5.968, 6.23, 9.883], [5.156, 6.546, 13.504], [0.237, 8.072, 14.472], [3.644, 1.032, 18.668], [3.88, 1.216, 22.768], [1.257, 4.651, 22.945], [3.492, 10.45, 17.257], [8.356, 10.028, 17.87], [7.99, 9.722, 22.28], [1.295, 0.247, 16.575], [6.441, 4.573, 22.917], [1.615, 9.76, 12.803], [3.089, 1.37, 14.001], [1.452, 1.408, 12.798], [3.921, 4.191, 14.424], [4.258, 2.878, 20.913], [6.235, 3.195, 15.511], [3.542, 9.253, 15.877], [9.066, 10.057, 20.476], [5.056, 2.158, 14.274], [9.987, 5.241, 12.397], [3.071, 4.184, 11.966], [0.906, 3.145, 16.698], [2.425, 8.968, 18.785], [-0.271, 9.904, 15.894], [7.628, 10.09, 11.246], [5.411, 5.353, 16.516], [10.283, 6.576, 13.516], [8.088, 4.631, 17.353], [4.959, 9.164, 18.457], [1.255, 10.069, 20.87], [0.607, 2.598, 11.233], [7.745, 6.358, 14.234], [7.183, 6.387, 16.732], [6.793, 1.975, 17.917]]}, "run_times": ["melt and quench of 2 cells with the learned potential PET-MAD, 64 runs (192 atoms): 3,184 to 7,906 s each on 4 vCPUs (AMD EPYC, Intel Xeon).", "r²SCAN relaxation, 128 runs (192 atoms): 1,016 to 10,690 s each on 16 vCPUs (AMD EPYC, Intel Xeon).", "HSE06 single point, 4 runs (192 atoms): 844 to 1,442 s each on 16 vCPUs (AMD EPYC)."]}